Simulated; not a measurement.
{"material": "amorphous Zr₆₅Au₁₃Ni₁₂Si₁₀", "nominal_atomic_percent": {"Au": 13.0, "Ni": 12.0, "Si": 10.0, "Zr": 65.0}, "how_its_cells_were_made": "The learned potential PET-MAD-S 1.6 cooled 6 melts of about 100 atoms (starting temperature 2300 to 2700 K) at 25 to 30 K/ps, with its pressure corrected to DFT's, to 45% of their starting temperature, and then to 300 K in a few ps. VASP, in r²SCAN at one k-point, without spin, then relaxed each glass's atoms and volume at 0 K. So fast a quench leaves more disorder than a real glass has, and the composition may really crystallise or unmix.", "cell": "Number 1 of 6. One cell's values scatter about the glass's.", "atoms_in_the_cell": {"Au": 12, "Ni": 12, "Si": 10, "Zr": 64}, "structure": {"method": "A learned potential's quench, relaxed in r²SCAN by VASP.", "cubic_cell_side_angstrom": 12.483, "positions_angstrom": {"Au": [[10.55, 4.28, 12.39], [8.0, 5.55, 3.53], [8.43, 1.14, 6.06], [9.69, 11.01, 11.86], [3.34, 6.1, 0.93], [11.12, 9.6, 4.8], [1.33, 2.88, 8.88], [10.15, 6.75, 10.47], [3.32, 5.17, 5.25], [7.11, 7.09, 10.76], [6.99, 3.95, 7.25], [7.99, 0.71, 3.29]], "Ni": [[6.1, 9.91, 10.61], [12.26, 7.48, 3.28], [5.69, 7.23, 0.86], [6.03, 3.1, 9.72], [12.1, 3.09, 4.14], [2.31, 0.46, 11.88], [4.92, 2.94, 5.44], [11.6, 1.6, 9.78], [2.33, 12.25, 4.57], [11.86, 5.6, 4.88], [1.11, 5.07, 12.45], [0.24, 3.51, 1.68]], "Si": [[2.01, 10.6, 11.59], [3.77, 10.51, 3.79], [5.02, 11.39, 7.25], [6.6, 2.12, 11.79], [9.98, 8.6, 12.32], [10.2, 11.48, 6.52], [11.25, 6.06, 7.12], [7.99, 8.53, 6.91], [1.67, 7.76, 1.98], [0.85, 1.43, 5.28]], "Zr": [[3.0, 9.89, 6.29], [7.19, 3.12, 4.53], [0.35, 6.51, 9.27], [8.41, 6.41, 0.69], [8.65, 6.16, 8.1], [1.68, 9.29, 8.83], [3.27, 6.91, 7.7], [3.76, 3.72, 7.65], [8.58, 9.21, 9.76], [3.81, 9.29, 1.19], [11.85, 6.74, 0.5], [0.56, 2.7, 11.62], [1.04, 12.42, 9.47], [5.3, 0.17, 4.89], [3.56, 7.69, 4.05], [3.91, 1.88, 10.46], [5.14, 12.01, 12.3], [10.47, 11.43, 2.17], [3.97, 11.22, 9.7], [0.39, 11.36, 6.35], [2.82, 0.79, 7.14], [5.55, 4.71, 12.24], [4.43, 7.88, 10.92], [10.39, 11.73, 9.26], [0.8, 4.15, 6.38], [7.18, 12.36, 10.16], [1.11, 9.99, 3.62], [5.57, 5.56, 9.08], [5.85, 9.49, 5.37], [2.88, 4.88, 10.55], [10.63, 5.0, 2.81], [0.55, 0.86, 2.56], [3.0, 12.24, 1.83], [6.05, 11.03, 2.51], [1.79, 7.81, 11.62], [8.76, 2.15, 8.59], [2.98, 2.45, 3.96], [8.47, 10.55, 4.51], [9.71, 1.61, 11.37], [5.69, 8.74, 8.31], [6.72, 7.96, 3.04], [5.08, 4.84, 2.89], [1.36, 5.23, 3.1], [7.26, 9.38, 0.33], [10.69, 0.81, 4.5], [7.88, 3.46, 1.39], [2.93, 3.05, 0.92], [7.7, 11.22, 7.48], [5.81, 1.45, 7.71], [9.58, 7.11, 5.2], [9.95, 8.31, 2.48], [11.02, 4.08, 9.2], [7.92, 0.17, 0.66], [12.24, 12.36, 12.14], [8.18, 4.3, 10.79], [6.12, 6.28, 5.87], [9.95, 3.93, 5.99], [0.12, 9.71, 0.96], [10.55, 2.04, 1.72], [0.72, 7.7, 5.97], [11.92, 9.35, 10.54], [11.52, 1.52, 7.28], [5.48, 1.86, 2.0], [10.72, 8.92, 7.64]]}}, "density": {"method": "The volume that VASP's r²SCAN gave after the learned potential's quench.", "known_error": "Against 31 measured amorphous metals it was 3% high on average, and its root-mean-square error in a change was 9%.", "g_per_cm3": 7.84}, "resistivity": {"method": "Calculated by the Kubo–Greenwood formula, in r²SCAN without spin, by our plane-wave PAW DFT code, at 500 eV on a shifted 3×3×3 mesh. The formula's delta function is broadened to a half-width of 0.1 eV at 1/e of its height. The conductivity is averaged over the axes. The structure is VASP's relaxed one, with no thermal motion, so the temperature enters only by the Fermi function. Spin–orbit coupling, localisation beyond the cell, and a real sample's impurities, voids and surfaces are left out.", "known_error": "It narrowly missed our bar on 93 measured amorphous metals with under 40% of Mn, Fe and Co. It was about 10% low on average, and the root-mean-square error of the logarithm was 26% (32% among films), against 53% for one constant. By a split made afterwards, the 71 that are based on transition metals give 21% against 28%, with 83% of clearly different pairs in the right order, where our bar is 85%. All ten that measure over 300 µΩ cm came out at 0.4 to 0.7 of that. Only one of the 93 held nitrogen, and none was a boride or phosphide of an early transition metal.", "cautions": ["Some of these results are doubtful; see the notes after them."], "at_300_k_microohm_cm": 185.0, "at_other_broadenings_microohm_cm": {"0.05 eV": 197.0, "0.2 eV": 178.0, "0.4 eV": 171.0}, "notes_on_the_results": {"cautions": ["In this cell, the program found no broadening at which the conductivity is level at 300 K.", "Among the checked alloys that were calculated at 100 to 200 µΩ cm, one constant did as well as this method (22%), so a small difference from another such alloy may not be real."]}}, "density_of_states": {"method": "Our sums over the same levels, in r²SCAN without spin, by our plane-wave PAW DFT code, each broadened by exp(−x²/s²) with s = 0.15 eV, and counting both spins.", "known_error": "It wasn't checked against measurements. A measured Sommerfeld coefficient is larger than the bare one, by the electrons' coupling to vibrations and spins.", "at_the_fermi_level_per_ev_and_atom": 0.88}, "run_times": ["r²SCAN ground state and Kubo–Greenwood sums in our DFT code (98 atoms): 352 s on 16 vCPUs (AMD EPYC)."]}